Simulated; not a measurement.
{"material": "Cmcm LaRh(010) on P4₂/mnm TaO₂(110)", "family": "joints between two conductors", "design": {"substrate": "TaO2", "film": "LaRh", "fit": 1}, "method": "One abrupt interface between two stoichiometric slabs in vacuum, at 0 K, with the film strained to the substrate. Indices are on the axes of each space group's standard setting. Each crystal was relaxed beforehand in r²SCAN+rVV10 in VASP. The learned potential PET-MAD ranked its faces and endings, and with D3 chose the arrangement, and but for magnetic metals and some other magnets set the film's thinning and inner displacements and each slab's far face, which DFT holds as they are. r²SCAN+rVV10 in our DFT code (PAW, 480 eV, dipole correction) relaxed up to 6 Å on each side of the interface, and the same atoms of each slab alone, for up to three pairs of endings. The values are those of the pair with the highest work of separation less the cost of its two cuts, which is the potential's less what the bare slabs gain in DFT.", "check_against_measurements": {"summary": "The works were compared with published values for 30 pairs. The 6 pairs of solid elements, whose values rest on estimated surface energies, were 0.27 J/m² off (root mean square), but the 24 of a metal on a carbide, nitride or boride, mostly measured as liquid drops and then raised by 28% (the median by which the solid metals' calculated surface energies exceed their liquids' measured surface tensions), were 1.3 J/m² too high on average, and their differences hardly beat predicting none (1.15 against 1.26 J/m²). The work functions of 41 faces, nearly all of elements, were 0.31 eV off, and 0.11 eV too low on average. Works between other compounds, and the distance, are unchecked. About a fifth of the library was added after this comparison: most of its magnets, ordered alloys and semimetals, every crystal of over 24 atoms, and those with Pr, Nd or a noble gas.", "properties": {"work of separation": {"bar": "missed, with an error in a change of 1.18 J/m², against a bar of 0.45 and 1.44 for predicting no change", "least_change_taken_as_resolved": "1.45 J/m²"}, "contact potential": {"bar": "missed, with an error in a change of 0.41 eV, against a bar of 0.30 and 0.82 for predicting no change", "least_change_taken_as_resolved": "0.45 eV"}}}, "warnings": ["Nothing tests how far the two crystals would react in time, or whether this interface could be grown. Other faces, endings or oxygen contents can give very different values."], "caution": "Some of these results are doubtful; see the notes after them.", "substrate": {"formula": "TaO2", "space_group": "P4_2/mnm", "lattice_lengths_A": [4.948, 4.948, 2.853], "face": "(110)", "cells_in_the_ending": 1, "outer_planes_before_relaxing": "O, Ta₂O₂ at 1.5 Å", "on_the_relaxed_bare_face": "each element's outermost atom lies at a depth of 0.0 Å for O and 1.2 Å for Ta", "bare_work_function_eV": 3.62}, "film": {"formula": "LaRh", "space_group": "Cmcm", "lattice_lengths_A": [3.966, 11.513, 4.098], "face": "(010)", "cells_in_the_ending": 1, "outer_planes_before_relaxing": "La, Rh at 0.6 Å, Rh at 2.6 Å", "on_the_relaxed_bare_face": "each element's outermost atom lies at a depth of 0.0 Å for La and 0.7 Å for Rh", "note": "The lattice lengths are the unstrained crystal's, and the bare levels the strained film's.", "bare_work_function_eV": 2.77}, "fit": "5 cells of LaRh(010) on 4 of TaO₂(110), with [10-1] along [001], in 79.9 Å² and 136 atoms; the film is strained by +1.0% and −2.7% in the plane and +1.6% along its normal", "values": {"work_of_separation_J_per_m2": 1.83, "shortest_distance_across_A": 2.4, "contact_potential_eV": -0.85}, "standard_errors": {}, "definitions": {"work_of_separation_J_per_m2": "The energy to part the interface into two relaxed slabs, with the film still strained.", "shortest_distance_across_A": "The shortest distance between an atom of the substrate and one of the film.", "contact_potential_eV": "The film's work function less the substrate's, on the bare faces that join."}, "search": ["the learned potential PET-MAD, with D3's dispersion, relaxed 32 placings, and has a work of separation of 2.15 J/m² for this one", "TaO₂ ends, before relaxing and in one cell of its face, in O, Ta₂O₂ at 1.5 Å", "LaRh ends, before relaxing and in one cell of its face, in La, Rh at 0.6 Å, Rh at 2.6 Å"], "other_endings": [], "bonding": "shortest distance across 2.40 Å (La–O, the film's atom first); contacts within 1.17 times their covalent radii and 0.7 Å of both atoms' shortest: La–O 12.5 per nm² at 2.40–2.89 Å, Rh–Ta 7.5 per nm² at 2.69–3.09 Å, La–Ta 1.3 per nm² at 3.70 Å", "structure": {"cell_A": [[-5.707, 0.0, 0.0], [-2.853, -13.995, 0.0], [0.0, 0.0, 38.4]], "symbols": "O Ta Ta O O O O Ta Ta O O O O Ta Ta O O O O Ta Ta O O O O Ta Ta O O O O Ta Ta O O O O Ta Ta O O O O Ta Ta O O O O Ta Ta O O O O Ta Ta O O O O Ta Ta O O O O Ta Ta O O O O Ta Ta O O O O Ta Ta O O O O Ta Ta O O O O Ta Ta O O O La Rh Rh La La Rh Rh La La Rh Rh La La Rh Rh La La Rh Rh La La Rh Rh La La Rh Rh La La Rh Rh La La Rh Rh La La Rh Rh La", "substrate_atoms": 96, "positions_from_the_learned_potential_A": [[-5.7, -6.99, 7.28], [-5.7, -3.51, 8.86], [-4.27, -7.01, 8.54], [-4.27, -4.92, 8.42], [-4.27, -2.1, 8.4], [-5.7, -7.01, 10.03], [-5.71, -3.5, 10.7], [-5.71, -7.0, 12.17], [-4.28, -3.5, 12.25], [-4.28, -1.51, 12.11], [-4.28, -5.49, 12.11], [-5.71, -3.5, 13.69], [-5.71, -7.0, 14.19], [-5.78, -3.5, 15.71], [-4.34, -6.93, 15.77], [-4.29, -4.93, 15.66], [-4.29, -2.03, 15.64], [-5.71, -6.99, 17.3], [-5.67, -3.46, 17.69], [-5.72, -6.99, 19.43], [-4.24, -3.37, 19.14], [-4.28, -1.37, 19.49], [-4.28, -5.45, 19.25], [-5.77, -3.53, 20.47], [-2.85, -6.99, 7.28], [-2.84, -3.51, 8.86], [-7.13, -7.01, 8.54], [-1.42, -4.92, 8.42], [-1.42, -2.1, 8.4], [-2.85, -7.01, 10.03], [-2.85, -3.5, 10.7], [-2.85, -7.0, 12.17], [-1.42, -3.5, 12.25], [-1.43, -1.51, 12.11], [-1.43, -5.49, 12.11], [-2.85, -3.5, 13.69], [-2.85, -7.0, 14.19], [-2.74, -3.51, 15.65], [-7.07, -7.07, 15.77], [-1.43, -5.06, 15.68], [-1.46, -1.96, 15.66], [-2.86, -7.0, 17.21], [-3.0, -3.42, 17.58], [-2.88, -7.0, 19.41], [-1.56, -3.57, 19.04], [-1.42, -1.6, 19.04], [-1.45, -5.52, 19.03], [-2.86, -3.52, 20.61], [-5.7, -13.99, 7.28], [-5.7, -10.5, 8.86], [-1.42, -0.01, 8.54], [-4.27, -11.92, 8.42], [-4.27, -9.1, 8.4], [-2.85, -0.01, 10.03], [-5.71, -10.49, 10.7], [-2.85, -0.0, 12.17], [-4.28, -10.5, 12.25], [-4.28, -8.5, 12.11], [-4.28, -12.49, 12.11], [-5.71, -10.5, 13.69], [-5.71, -14.0, 14.19], [-5.59, -10.49, 15.65], [-1.3, -0.0, 15.74], [-4.3, -12.03, 15.67], [-4.26, -8.93, 15.68], [-2.84, -0.0, 17.18], [-5.85, -10.55, 17.58], [-2.72, -0.0, 19.2], [-4.4, -10.43, 19.04], [-4.3, -8.48, 19.02], [-4.28, -12.4, 19.03], [-5.7, -10.48, 20.62], [-8.56, -13.99, 7.28], [-2.84, -10.5, 8.86], [-4.27, -0.01, 8.54], [-7.13, -11.92, 8.42], [-7.13, -9.1, 8.4], [-5.7, -0.01, 10.03], [-2.85, -10.49, 10.7], [-5.71, -0.0, 12.17], [-7.13, -10.5, 12.25], [-7.13, -8.5, 12.11], [-7.14, -12.49, 12.11], [-2.85, -10.5, 13.69], [-2.85, -14.0, 14.19], [-2.93, -10.49, 15.71], [-7.18, -13.99, 15.72], [-7.13, -11.97, 15.64], [-7.14, -9.06, 15.65], [-5.68, -0.0, 17.29], [-2.81, -10.53, 17.69], [-3.02, -13.99, 19.33], [-7.09, -10.62, 19.14], [-7.14, -8.54, 19.25], [-7.13, -12.62, 19.49], [-2.91, -10.47, 20.46], [-1.42, -5.61, 31.12], [-4.27, -5.6, 30.53], [-5.69, -4.2, 28.49], [-2.85, -4.2, 27.95], [-5.61, -4.33, 25.45], [-2.06, -4.72, 24.09], [-1.45, -6.43, 21.75], [-4.34, -5.02, 21.99], [-4.28, -8.41, 31.12], [-7.13, -8.4, 30.53], [-2.84, -6.99, 28.49], [-5.7, -7.0, 27.95], [-2.85, -6.99, 25.05], [-5.71, -6.99, 24.31], [-4.29, -7.55, 21.75], [-7.13, -8.96, 21.99], [-1.42, -0.01, 31.12], [-4.27, -0.0, 30.53], [-2.84, -12.59, 28.49], [-5.7, -12.6, 27.95], [-2.87, -12.56, 25.56], [-5.39, -13.03, 24.49], [-1.42, -0.0, 21.9], [-7.1, -13.99, 22.45], [-7.13, -11.21, 31.12], [-4.27, -11.2, 30.53], [-5.69, -9.79, 28.49], [-2.85, -9.8, 27.95], [-5.8, -9.67, 25.45], [-3.66, -9.26, 24.08], [-7.28, -11.11, 23.85], [-4.26, -11.35, 22.29], [-4.28, -2.81, 31.12], [-1.42, -2.8, 30.53], [-2.84, -1.4, 28.49], [-5.7, -1.4, 27.95], [-2.82, -1.44, 25.55], [-0.31, -0.94, 24.46], [-4.14, -2.87, 23.85], [-1.38, -2.66, 22.28]], "relaxed_positions_A": [[-5.7, -6.99, 7.28], [-5.7, -3.51, 8.86], [-4.27, -7.01, 8.54], [-4.27, -4.92, 8.42], [-4.27, -2.1, 8.4], [-5.7, -7.01, 10.03], [-5.71, -3.5, 10.7], [-5.71, -7.0, 12.17], [-4.28, -3.5, 12.25], [-4.28, -1.51, 12.11], [-4.28, -5.49, 12.11], [-5.71, -3.5, 13.69], [-5.71, -7.0, 14.19], [-5.81, -3.48, 15.73], [-4.32, -6.91, 15.76], [-4.3, -4.95, 15.65], [-4.27, -2.01, 15.64], [-5.71, -7.01, 17.25], [-5.66, -3.47, 17.7], [-5.71, -6.99, 19.41], [-4.25, -3.37, 19.16], [-4.3, -1.36, 19.51], [-4.28, -5.44, 19.22], [-5.79, -3.55, 20.48], [-2.85, -6.99, 7.28], [-2.84, -3.51, 8.86], [-7.13, -7.01, 8.54], [-1.42, -4.92, 8.42], [-1.42, -2.1, 8.4], [-2.85, -7.01, 10.03], [-2.85, -3.5, 10.7], [-2.85, -7.0, 12.17], [-1.42, -3.5, 12.25], [-1.43, -1.51, 12.11], [-1.43, -5.49, 12.11], [-2.85, -3.5, 13.69], [-2.85, -7.0, 14.19], [-2.73, -3.51, 15.67], [-7.1, -7.09, 15.76], [-1.41, -5.08, 15.66], [-1.49, -1.94, 15.64], [-2.85, -6.99, 17.19], [-3.06, -3.43, 17.58], [-2.86, -7.0, 19.39], [-1.57, -3.59, 19.04], [-1.46, -1.62, 19.0], [-1.44, -5.54, 18.95], [-2.86, -3.53, 20.64], [-5.7, -13.99, 7.28], [-5.7, -10.5, 8.86], [-1.42, -0.01, 8.54], [-4.27, -11.92, 8.42], [-4.27, -9.1, 8.4], [-2.85, -0.01, 10.03], [-5.71, -10.49, 10.7], [-2.85, -0.0, 12.17], [-4.28, -10.5, 12.25], [-4.28, -8.5, 12.11], [-4.28, -12.49, 12.11], [-5.71, -10.5, 13.69], [-5.71, -14.0, 14.19], [-5.58, -10.48, 15.67], [-1.28, 0.0, 15.71], [-4.35, -12.05, 15.65], [-4.24, -8.92, 15.66], [-2.81, 0.0, 17.16], [-5.9, -10.55, 17.59], [-2.78, 0.0, 19.08], [-4.41, -10.41, 19.05], [-4.28, -8.46, 18.94], [-4.31, -12.38, 19.0], [-5.69, -10.46, 20.64], [-8.56, -13.99, 7.28], [-2.84, -10.5, 8.86], [-4.27, -0.01, 8.54], [-7.13, -11.92, 8.42], [-7.13, -9.1, 8.4], [-5.7, -0.01, 10.03], [-2.85, -10.49, 10.7], [-5.71, -0.0, 12.17], [-7.13, -10.5, 12.25], [-7.13, -8.5, 12.11], [-7.14, -12.49, 12.11], [-2.85, -10.5, 13.69], [-2.85, -14.0, 14.19], [-2.95, -10.52, 15.73], [-7.2, -14.0, 15.71], [-7.12, -11.99, 15.64], [-7.16, -9.05, 15.64], [-5.72, -0.0, 17.3], [-2.79, -10.54, 17.7], [-3.08, -14.0, 19.35], [-7.09, -10.62, 19.16], [-7.14, -8.55, 19.23], [-7.15, -12.63, 19.52], [-2.92, -10.45, 20.48], [-1.41, -5.6, 31.38], [-4.26, -5.59, 30.79], [-5.68, -4.19, 28.76], [-2.83, -4.19, 28.21], [-5.65, -4.31, 25.55], [-1.97, -4.83, 24.02], [-1.38, -6.52, 21.71], [-4.34, -4.93, 22.07], [-4.26, -8.4, 31.38], [-7.11, -8.39, 30.79], [-2.82, -6.99, 28.76], [-5.69, -6.99, 28.21], [-2.84, -6.98, 25.21], [-5.7, -6.99, 24.22], [-4.34, -7.46, 21.71], [-7.13, -9.04, 22.06], [-1.41, -0.0, 31.38], [-4.26, 0.0, 30.79], [-2.82, -12.58, 28.76], [-5.69, -12.59, 28.21], [-2.83, -12.61, 25.7], [-5.35, -13.05, 24.44], [-1.33, -0.0, 21.8], [-7.07, -13.98, 22.49], [-7.12, -11.2, 31.38], [-4.26, -11.19, 30.79], [-5.68, -9.79, 28.76], [-2.83, -9.79, 28.21], [-5.74, -9.67, 25.56], [-3.71, -9.14, 24.03], [-7.31, -11.07, 24.02], [-4.23, -11.33, 22.35], [-4.26, -2.8, 31.38], [-1.41, -2.8, 30.79], [-2.82, -1.39, 28.76], [-5.69, -1.39, 28.21], [-2.81, -1.4, 25.7], [-0.32, -0.92, 24.44], [-4.07, -2.91, 24.01], [-1.38, -2.66, 22.34]], "largest_force_eV_per_A": 0.041}, "notes_on_the_results": {"warnings": ["The joined cell has rearranged, moving an atom of Rh in LaRh by 1.6 Å, and another search could end elsewhere.", "In the joined cell, through much of the slab of LaRh, some distances between neighbours have changed by about 1.0 Å beyond any strain, so it may no longer have the structure that is named."]}, "run_times": ["structure search with the learned potential PET-MAD and D3 (136 atoms): 386 s on 16 vCPUs (AMD EPYC).", "r²SCAN+rVV10 relaxation of a slab in our DFT code, 2 runs (96 to 136 atoms): 505 to 824 s each on 16 vCPUs (AMD EPYC, Intel Xeon).", "r²SCAN+rVV10 single point of a slab in our DFT code, 2 runs (96 to 136 atoms): 76 to 193 s each on 16 vCPUs (AMD EPYC, Intel Xeon).", "r²SCAN+rVV10 relaxation of a slab in our DFT code (40 atoms): 144 s on 16 vCPUs (AMD EPYC).", "r²SCAN+rVV10 single point of a slab in our DFT code (40 atoms): 159 s on 16 vCPUs (AMD EPYC)."]}